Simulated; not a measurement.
{"property": "hyperfine couplings of a paramagnetic defect, as ESR and ENDOR would see them", "host": "α-Al₂O₃", "formula": "Al2O3", "defect": "Ge on a site of Al next to Ge on a site of Al", "symbol": "Ge_Al–Ge_Al", "charge": -1, "spin_S": "1/2", "method": "Every coupling is calculated by DFT, and not measured, in the plane-wave PAW program VASP 6.6.1 (a patched build), with the tensors as in Szász, Hornos, Marsman and Gali (Phys. Rev. B 88, 075202). Each is under its method's name: the screened hybrid HSE06; DD-PBE0, an unscreened hybrid with a share of 1/ε∞ = 0.322 of exact exchange (with ε∞ from r²SCAN in our DFT code); the meta-GGA r²SCAN; or the GGA PBEsol. With less exact exchange a trapped carrier tends to spread further. The cell has 190 sites, on r²SCAN's lattice from our DFT code, with the Γ point alone, a cutoff of 400 eV and the PAW files Al_GW, Ge_d_GW and O. The starting structure and the spin came from an earlier search over sites, shapes and spins, in r²SCAN and HSE06 in our DFT code. HSE06 relaxed it at that spin, aiming at forces under 0.05 eV/Å. Each method was then made self-consistent at that one structure and spin, from HSE06's orbitals. The contact term includes VASP's perturbative term for the core's polarisation at O, which VASP finds with a GGA's potential in every method. It leaves out the frozen core's polarisation at Al and Ge. The calculation is scalar-relativistic, with no spin–orbit coupling, and so has no g shift and no orbital term. It has no vibrations either. Nuclear spins, moments and abundances are from EasySpin's table, after Stone (IAEA INDC(NDS)-0658 and 0650).", "lab_check": "For nuclei other than transition-metal guests' own, the method passed its check against 73 measured couplings of 45 centres: HSE06's median error in a coupling's size was 7%, with 65 within 30%. DD-PBE0's was 7%, r²SCAN's 10% and PBEsol's 19%. HSE06's median error in 16 measured quadrupole couplings' sizes was 8%, and 58 of 71 centres had the point group of their source's model. Signs weren't checked, and many of the measured values were read from abstracts or from others' tables. Another 8 measured centres have no finished calculation.", "known_error": "In tests in HSE06 on a few centres, the largest coupling of the atom with the most spin changed by up to 7% in a cell twice as large (5 centres, in SiC, AlN, Si₃N₄ and HfO₂), by up to 3% with a higher cutoff and finer grids (9 centres), and by under 1% when relaxed further (10). In the first two of those tests, weaker couplings changed by up to 11% and 6%. All of those were at the Γ point. For five more centres in smaller cells of InGaZnO₄, In₂O₃ and ZnO, three of them at a mean-value point, the higher cutoff and finer grids changed none by over 4%. In narrower gaps the spin reaches further, and the errors are larger: for Se⁺ in Si, in PBEsol, 512 sites on a mesh changed the nearest Si's coupling by about 20%, and a weaker one by over a factor of two. Each PAW file was tested on a few small radicals or free ions, against all-electron X2C in PySCF in the same functional, with the coupling's operator by our own code. Each isotope below has VASP's error in a for the worst test with s-like spin, and for the worst with pure p or d spin, whose a comes from polarisation alone, where there was such a test. Those errors are percentages of the all-electron HSE06 value, and a positive one lies on the side away from zero. With p or d spin, much of r²SCAN's and PBEsol's difference from HSE06 in a is this error in the core's treatment, so b and the atoms' spins compare the functionals more fairly. The field gradients weren't tested in that way. Quadrupole couplings of B, Zn, Ga, Ge and In may be somewhat off. Searching 61 defects again, with three times the random moves, found a lower state at 7 of their 183 stable charges (4%).", "definitions": "Couplings are for H = S·A·I, with the state's whole spin S, and include the sign of the isotope's magnetic moment. The isotropic part a is the contact term. The axial part b is half of the dipolar principal value of largest size, so an axial tensor has a + 2b along its axis and a − b across it. At g = 2, 28.0 MHz splits a line by 1 mT. Vzz is the electric field gradient's principal value of largest size, and η is |Vxx − Vyy|/|Vzz|. In the methods other than HSE06, b and Vzz are from the principal values whose axes lie nearest to HSE06's. An atom's spin is the net spin, in electrons, of all the space that is nearer to it than to any other atom, so a vacancy's is shared among its neighbours. The parts by angular momentum are those within its PAW sphere, which misses much of a diffuse orbital and can take in some of a neighbour's. Places are in Å from the defect's middle. They and the axes are in the Cartesian frame of the primitive cell below. A small v is a vacancy.", "notes": ["In the search this charge was never the lowest, at any Fermi level in the gap, so it would be seen only out of equilibrium, as after light or irradiation.", "The quadrupole coupling of Al may be somewhat too small, through its PAW file."], "structure_in_HSE06": {"in_words": "One Ge lies on a 6-fold site of Al, with 6 O at 1.90 to 2.14 Å. One Ge lies on a 6-fold site of Al, with 6 O at 2.05 to 2.31 Å. Those two atoms are 3.43 Å apart.", "atoms_as_element_x_y_z_spin": ["Ge -0.04 1.40 0.99 0.40", "Ge 0.04 -1.40 -0.99 0.00", "O -0.92 0.43 -0.39 0.06", "O -1.82 1.27 1.82 0.11", "O 0.86 3.06 1.78 0.16", "O 1.04 -0.17 1.73 0.12", "O -1.05 -3.02 -0.38 0.00", "O 2.02 -1.53 -0.38 0.00", "O -0.68 2.79 -0.47 0.04", "O 1.53 1.33 -0.47 0.05", "O 0.83 -2.68 -2.64 0.00", "O -1.51 -1.42 -2.67 0.00", "O 0.76 -0.02 -2.69 0.00"]}, "spin_on_all_atoms_by_element": {"HSE06": {"Al": 0.01, "Ge": 0.41, "O": 0.58}, "DD-PBE0": {"Al": 0.01, "Ge": 0.41, "O": 0.58}, "r²SCAN": {"Al": 0.01, "Ge": 0.4, "O": 0.58}, "PBEsol": {"Al": 0.02, "Ge": 0.38, "O": 0.6}}, "isotopes": {"⁷³Ge": {"I": "9/2", "γ/2π_MHz/T": -1.49, "Q_barn": -0.19, "natural_abundance_percent": 7.73, "tests_on_radicals": {"with s-like spin": {"all_electron_a_in_HSE06_MHz": -209, "VASP's_error_percent": {"HSE06": -3, "r²SCAN": -4, "PBEsol": 0}}, "with pure p spin": {"all_electron_a_in_HSE06_MHz": -60.2, "VASP's_error_percent": {"HSE06": -12, "r²SCAN": -18, "PBEsol": 1}}, "VASP's_error_in_b_in_HSE06_percent": -1}}, "¹⁷O": {"I": "5/2", "γ/2π_MHz/T": -5.774, "Q_barn": -0.0256, "natural_abundance_percent": 0.038, "tests_on_radicals": {"with s-like spin": {"all_electron_a_in_HSE06_MHz": -275, "VASP's_error_percent": {"HSE06": 3, "r²SCAN": 15, "PBEsol": 6}}, "with pure p spin": {"all_electron_a_in_HSE06_MHz": -58.8, "VASP's_error_percent": {"HSE06": 5, "r²SCAN": 69, "PBEsol": 19}}, "VASP's_error_in_b_in_HSE06_percent": 2}}, "²⁷Al": {"I": "5/2", "γ/2π_MHz/T": 11.103, "Q_barn": 0.1466, "natural_abundance_percent": 100.0, "tests_on_radicals": {"with s-like spin": {"all_electron_a_in_HSE06_MHz": 640, "VASP's_error_percent": {"HSE06": -1, "r²SCAN": -5, "PBEsol": 0}}, "with pure p spin": {"all_electron_a_in_HSE06_MHz": -118, "VASP's_error_percent": {"HSE06": 4, "r²SCAN": 11, "PBEsol": -4}}, "VASP's_error_in_b_in_HSE06_percent": 0}}}, "about_the_shells": "No symmetry was imposed on the runs. The approximate point group has those of the crystal's operations that keep the nearby atoms within 0.07 Å (0.2 Å in a flexible network, if its bonds match), and the main spins and their couplings within 15%, in HSE06 or on a mesh if one was run. Spins and tensors are averaged over it, since the supercell and its k-point often have less symmetry than the defect. Where they split like nuclei by more than that, the group found is too low. A shell is the nuclei of one element that lie about as far from the defect's middle and whose principal values match within about 5% of the largest, by symmetry or by chance. Its values are their mean, and its place, neighbours and axis are those of one of them. Only the defect's own atoms, those with the most spin and the most strongly coupled are given, and none that lies nearly as close to the defect's image in the next cell. The values are for one frozen structure, whose spin can be gathered on fewer atoms than ESR finds. A real centre that hops or tunnels between like distortions shows their average, and one on another of the host's sites may differ.", "approximate_point_group": "C1", "shells": [{"nucleus": "⁷³Ge", "count": 1, "role": "the defect's own and the one with the most spin in HSE06", "place_Å": "-0.04 1.40 0.99", "neighbours": "6 O at 1.90 to 2.14 Å", "spin_on_each_atom": {"HSE06": 0.404, "DD-PBE0": 0.408, "r²SCAN": 0.402, "PBEsol": 0.372}, "spin_in_its_sphere_in_HSE06": {"s": 0.399, "p": 0.022, "d": -0.001}, "isotropic_a_MHz": {"HSE06": -1513, "DD-PBE0": -1549, "r²SCAN": -1468, "PBEsol": -1373}, "axial_b_MHz": {"HSE06": -2.97, "DD-PBE0": -3.17, "r²SCAN": -3.15, "PBEsol": -2.25}, "principal_values_in_HSE06_MHz": [-1519, -1510, -1510], "quadrupole_coupling_eQVzz/h_MHz": {"HSE06": 35.8, "DD-PBE0": 37.1, "r²SCAN": 35.0, "PBEsol": 31.1}, "η_in_HSE06": 0.21}, {"nucleus": "⁷³Ge", "count": 1, "role": "the defect's own", "place_Å": "0.04 -1.40 -0.99", "from_the_nearest_atom_with_the_most_spin_Å": 3.43, "neighbours": "6 O at 2.05 to 2.31 Å", "spin_on_each_atom": {"HSE06": 0.002, "DD-PBE0": 0.002, "r²SCAN": 0.003, "PBEsol": 0.004}, "spin_in_its_sphere_in_HSE06": {"s": 0.001}, "isotropic_a_MHz": {"HSE06": -5.23, "DD-PBE0": -4.07, "r²SCAN": -6.41, "PBEsol": -12.4}, "axial_b_MHz": {"HSE06": -0.06, "DD-PBE0": -0.06, "r²SCAN": -0.08, "PBEsol": -0.08}, "principal_values_in_HSE06_MHz": [-5.36, -5.2, -5.14], "axis_of_b_in_HSE06": "0.70 0.18 0.69", "quadrupole_coupling_eQVzz/h_MHz": {"HSE06": -19.4, "DD-PBE0": -19.2, "r²SCAN": -19.4, "PBEsol": -20.1}, "η_in_HSE06": 0.42}, {"nucleus": "¹⁷O", "count": 1, "place_Å": "0.86 3.06 1.78", "from_the_nearest_atom_with_the_most_spin_Å": 2.04, "neighbours": "3 Al at 1.82 to 1.94 Å and 1 Ge at 2.04 Å", "spin_on_each_atom": {"HSE06": 0.155, "DD-PBE0": 0.157, "r²SCAN": 0.157, "PBEsol": 0.152}, "spin_in_its_sphere_in_HSE06": {"s": 0.018, "p": 0.122}, "isotropic_a_MHz": {"HSE06": -162, "DD-PBE0": -168, "r²SCAN": -166, "PBEsol": -141}, "core's_part_of_a_in_HSE06_MHz": 19.1, "axial_b_MHz": {"HSE06": -25.7, "DD-PBE0": -26.1, "r²SCAN": -26.1, "PBEsol": -24.0}, "principal_values_in_HSE06_MHz": [-213, -136, -136], "axis_of_b_in_HSE06": "0.43 0.88 0.22", "quadrupole_coupling_eQVzz/h_MHz": {"HSE06": 2.21, "DD-PBE0": 2.21, "r²SCAN": 2.15, "PBEsol": 2.08}, "η_in_HSE06": 0.6}, {"nucleus": "¹⁷O", "count": 1, "place_Å": "1.04 -0.17 1.73", "from_the_nearest_atom_with_the_most_spin_Å": 2.05, "neighbours": "3 Al at 1.83 to 1.94 Å and 1 Ge at 2.05 Å", "spin_on_each_atom": {"HSE06": 0.125, "DD-PBE0": 0.126, "r²SCAN": 0.126, "PBEsol": 0.123}, "spin_in_its_sphere_in_HSE06": {"s": 0.015, "p": 0.096}, "isotropic_a_MHz": {"HSE06": -130, "DD-PBE0": -135, "r²SCAN": -135, "PBEsol": -116}, "core's_part_of_a_in_HSE06_MHz": 15.1, "axial_b_MHz": {"HSE06": -20.4, "DD-PBE0": -20.8, "r²SCAN": -20.7, "PBEsol": -19.1}, "principal_values_in_HSE06_MHz": [-171, -110, -110], "axis_of_b_in_HSE06": "-0.53 0.83 -0.16", "quadrupole_coupling_eQVzz/h_MHz": {"HSE06": 2.4, "DD-PBE0": 2.41, "r²SCAN": 2.33, "PBEsol": 2.24}, "η_in_HSE06": 0.41}, {"nucleus": "¹⁷O", "count": 1, "place_Å": "-1.82 1.27 1.82", "from_the_nearest_atom_with_the_most_spin_Å": 1.97, "neighbours": "3 Al at 1.81 to 1.97 Å and 1 Ge at 1.97 Å", "spin_on_each_atom": {"HSE06": 0.109, "DD-PBE0": 0.11, "r²SCAN": 0.109, "PBEsol": 0.107}, "spin_in_its_sphere_in_HSE06": {"s": 0.012, "p": 0.085}, "isotropic_a_MHz": {"HSE06": -112, "DD-PBE0": -115, "r²SCAN": -115, "PBEsol": -99.5}, "core's_part_of_a_in_HSE06_MHz": 13.4, "axial_b_MHz": {"HSE06": -18.2, "DD-PBE0": -18.5, "r²SCAN": -18.3, "PBEsol": -17.1}, "principal_values_in_HSE06_MHz": [-148, -93.5, -93.2], "axis_of_b_in_HSE06": "0.98 0.13 -0.16", "quadrupole_coupling_eQVzz/h_MHz": {"HSE06": 2.4, "DD-PBE0": 2.41, "r²SCAN": 2.33, "PBEsol": 2.27}, "η_in_HSE06": 0.5}, {"nucleus": "¹⁷O", "count": 1, "place_Å": "1.53 1.33 -0.47", "from_the_nearest_atom_with_the_most_spin_Å": 2.14, "neighbours": "3 Al at 1.85 to 1.98 Å and 1 Ge at 2.14 Å", "spin_on_each_atom": {"HSE06": 0.05, "DD-PBE0": 0.049, "r²SCAN": 0.049, "PBEsol": 0.053}, "spin_in_its_sphere_in_HSE06": {"s": 0.005, "p": 0.037}, "isotropic_a_MHz": {"HSE06": -41.9, "DD-PBE0": -42.5, "r²SCAN": -43.0, "PBEsol": -39.6}, "core's_part_of_a_in_HSE06_MHz": 6.0, "axial_b_MHz": {"HSE06": -8.2, "DD-PBE0": -8.22, "r²SCAN": -8.08, "PBEsol": -8.25}, "principal_values_in_HSE06_MHz": [-58.2, -33.7, -33.6], "axis_of_b_in_HSE06": "-0.58 0.18 0.80", "quadrupole_coupling_eQVzz/h_MHz": {"HSE06": 2.32, "DD-PBE0": 2.33, "r²SCAN": 2.2, "PBEsol": 2.14}, "η_in_HSE06": 0.34}, {"nucleus": "¹⁷O", "count": 1, "place_Å": "-0.92 0.43 -0.39", "from_the_nearest_atom_with_the_most_spin_Å": 1.9, "neighbours": "2 Al at 1.80 to 1.92 Å and 2 Ge at 1.90 to 2.15 Å", "spin_on_each_atom": {"HSE06": 0.059, "DD-PBE0": 0.058, "r²SCAN": 0.058, "PBEsol": 0.063}, "spin_in_its_sphere_in_HSE06": {"s": 0.004, "p": 0.048}, "isotropic_a_MHz": {"HSE06": -31.1, "DD-PBE0": -32.0, "r²SCAN": -31.4, "PBEsol": -27.5}, "core's_part_of_a_in_HSE06_MHz": 8.06, "axial_b_MHz": {"HSE06": -10.5, "DD-PBE0": -10.4, "r²SCAN": -10.1, "PBEsol": -10.5}, "principal_values_in_HSE06_MHz": [-52.0, -20.6, -20.6], "axis_of_b_in_HSE06": "0.48 0.39 0.78", "quadrupole_coupling_eQVzz/h_MHz": {"HSE06": 4.13, "DD-PBE0": 4.23, "r²SCAN": 3.97, "PBEsol": 3.73}, "η_in_HSE06": 0.28}, {"nucleus": "²⁷Al", "count": 1, "place_Å": "0.05 4.19 0.43", "from_the_nearest_atom_with_the_most_spin_Å": 2.85, "neighbours": "6 O at 1.82 to 1.99 Å", "spin_on_each_atom": {"HSE06": -0.002, "DD-PBE0": -0.002, "r²SCAN": -0.002, "PBEsol": -0.001}, "spin_in_its_sphere_in_HSE06": {"s": -0.001, "p": -0.001}, "isotropic_a_MHz": {"HSE06": -4.78, "DD-PBE0": -4.91, "r²SCAN": -4.84, "PBEsol": -4.61}, "axial_b_MHz": {"HSE06": 0.49, "DD-PBE0": 0.49, "r²SCAN": 0.47, "PBEsol": 0.46}, "principal_values_in_HSE06_MHz": [-5.44, -5.1, -3.81], "axis_of_b_in_HSE06": "0.01 0.96 -0.30", "quadrupole_coupling_eQVzz/h_MHz": {"HSE06": 3.24, "DD-PBE0": 3.27, "r²SCAN": 3.1, "PBEsol": 3.12}, "η_in_HSE06": 0.58}], "agreement_between_methods": {"about": "Each is against HSE06. The overlap is 1 − Σ|s − s′|/Σ(|s| + |s′|) over all atoms, and is 1 where their spins are the same. The counts and the mean are over the shells above that have a principal value of 5 MHz or more in HSE06, and the mean is of the changes' sizes, in the principal value whose axis lies nearest to that of HSE06's largest.", "DD-PBE0": {"overlap_of_the_atoms'_spins": 0.99, "shells_with_the_same_sign_of_a": "8 of 8", "same_strongest_shell": true, "mean_change_in_the_largest_principal_value_percent": 5}, "r²SCAN": {"overlap_of_the_atoms'_spins": 0.99, "shells_with_the_same_sign_of_a": "8 of 8", "same_strongest_shell": true, "mean_change_in_the_largest_principal_value_percent": 4}, "PBEsol": {"overlap_of_the_atoms'_spins": 0.96, "shells_with_the_same_sign_of_a": "8 of 8", "same_strongest_shell": true, "mean_change_in_the_largest_principal_value_percent": 24}}, "host_crystal": {"space_group": "R-3c", "primitive_cell_Å": ["-4.7596 0.0000 0.0000", "2.3798 -4.1219 0.0000", "-2.3798 1.3740 4.3321"], "supercell_matrix": [[-2, -3, -1], [0, 2, -1], [3, 0, -1]], "nearest_image_Å": 12.7}, "run_times": ["a rough start in PBEsol or PBEsol+U, an HSE06 relaxation, and the couplings in HSE06 and then in the three other methods, in VASP (190 atoms): 5,687 s on 16 vCPUs (AMD EPYC)."]}